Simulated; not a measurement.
{"formula": "TaSn2", "space_group": "I4/mcm", "property": "Bader charges", "method": {"name": "r²SCAN, with Bader's analysis of the density", "program": "our DFT code", "known_error": "In our tests on over 100 crystals, our DFT code's and VASP's mean charges of an element differed by 0.01 e in the median, and by about 0.3 e at most, in perchlorates, where our DFT code's match a calculation with all the electrons."}, "notes": ["A Bader charge is not an oxidation state: in a salt it's usually smaller, and in an alloy it also counts how the atoms share the space.", "Our own script averages the atoms' charges, and gives any maximum of the density on a bond between two like atoms of a non-metal or metalloid to those atoms.", "Electrons between the atoms, as in an electride, count as an atom's unless the density has a maximum there.", "The values leave out spin–orbit coupling.", "The remaining notes are on the crystal's structure and ground state.", "r²SCAN puts grey tin, the reference for Sn, about 0.1 eV per atom too far below white tin, the metal (against the real difference in Mehl et al., arXiv:2010.07168). So a metal's formation energy can be about 0.1 eV too high for each Sn atom, as our fit to measured intermetallics also finds, with a wide scatter. That changes its energy above the hull only where elemental Sn is a competing phase."], "structure": {"cell": {"a": 6.942, "c": 5.551}, "sites": [["Ta", "4a", 0, 0, 0.25], ["Sn", "8h", 0.159, 0.659, 0]], "relaxed_in": "r²SCAN", "starting_structure": "a calculated one from the Alexandria database"}, "values": {"mean_charges_e": {"Ta": 0.58, "Sn": -0.29}, "mean_basin_volumes_Å3": {"Ta": 17.4, "Sn": 24.7}}, "ground_state": {"method": "r²SCAN", "program": "our DFT code", "energy_above_hull_meV_per_atom": 81, "magnetic_order": "none"}, "notes_on_the_results": {"notes": ["The remaining notes are on the crystal's structure and ground state.", "Another structure of this formula, a measured one (COD 1527604) in space group Fddd, lies 34 meV per atom below the crystal."]}, "run_times": {"this_property": ["Our DFT code, r²SCAN single point with Bader charges (6 atoms, 9×9×9 k-mesh): 20 s on 4 vCPUs (AMD EPYC)."]}}